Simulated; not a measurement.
{"title": "A matched pair for the selective deposition of SiO₂: Si(OH)(OtBu)₃, with SiMe₃(NMe₂) as the inhibitor, on Mo(110) and on SiO₂", "precursor": "Si(OH)(OtBu)₃ [tris(tert-butoxy)(hydroxy)silane]", "inhibitor": "SiMe₃(NMe₂) [(dimethylamino)trimethylsilane]", "co-reactant": "H₂O [water]", "series": ["Selective deposition: Si(OH)(OtBu)₃ [tris(tert-butoxy)(hydroxy)silane], after SiMe₃(NMe₂) [(dimethylamino)trimethylsilane], on two surfaces. The first is each member in turn, and the second is amorphous SiO₂ with 4.1 OH per nm²", "Selective deposition: each precursor, after SiMe₃(NMe₂) [(dimethylamino)trimethylsilane], on two surfaces. The first is bare Mo(110), and the second is amorphous SiO₂ with 4.1 OH per nm²"], "method": "Plane-wave PAW DFT, on periodic slabs. Learned potentials quenched any glass and proposed the poses and paths, and r²SCAN+rVV10 refined the lowest, so it gives the structures, bond lengths and charges. The other functionals' energies are single points on those structures, with hybrids only where the slab has a gap. A lower pose or path may exist, and only a few sorts of first reaction were searched. On a layer those were up to three sorts at what is left of the surface, and one attack on the inhibitor.", "known_errors": "Such calculations failed our test of whether they predict a measured selectivity. A kinetic rule, which we fixed beforehand, turned their energies into a call of growth on one surface, on the other, or with no selectivity. It was right for 22 of 50 published cases (44%), where always saying “no selectivity” is right for 25. Of the 25 selective cases it got 6 and had 3 backwards, and it called 9 of the other 25 selective. Where all the functionals agreed it was right for 19 of 38. On 24 further cases it got 11, as does that same guess. This tests the slabs, the energies and that rule together, and says nothing of any one energy's accuracy. The simpler comparisons of rates that are given here weren't tested themselves, and neither they nor the methods' agreement should be read as a forecast of whether or where a film grows. Each surface is one small, ideal patch, which is taken to stay as it is. A rate is that of the most reactive site that was found, however scarce, so a face with few such sites can seem as reactive as one with many. Steps, grain boundaries, dirt, later reactions, the precursor's decomposition in the gas and the growth of nuclei are left out, so a ratio of first steps' rates isn't a film's selectivity. This method's transition states missed our check against measurements: r²SCAN+rVV10 put 18 of 19, mostly of small molecules on silicon and metals, lower against the gas than experiments do, and was off by 0.38 eV on average (76% of their mean size, or 3.7 decades in a rate at 250 °C), and rev-vdW-DF2 by 0.30 eV (59%). A second check judged r²SCAN+rVV10's mean errors by pass marks that we fixed beforehand. Its measurements are mostly of small molecules, and its desorptions mostly of weakly bound ones, near 200 K. The 55 free-energy barriers to desorption from metals were 22% off, mostly too high, which passes, but is no better than guessing one value for all (rev-vdW-DF2 was 30% off, mostly too low, and misses). Without Au and Ag r²SCAN+rVV10's error is 32%, which would miss. The 31 on bare oxides and graphite were 18% off, which passes (rev-vdW-DF2 was 29% off, and misses). The 20 prefactors of desorption were 1.5 decades off, mostly too high, which only just passes, but is no better than guessing one value for all. The 16 free-energy barriers to a first reaction on metals were 26% off, mostly too low, which misses (rev-vdW-DF2 was 26% off, mostly too low, and misses). The 14 free-energy barriers to a layer's decomposition on metals were 51% off, mostly too high, which misses, and is no better than guessing one value for all (rev-vdW-DF2 was 50% off, and misses). The worst was four times too high, in a perfect layer that left its fragments no free site, and 3 more layers gave no value. The 10 chances that a precursor reacts at a collision were 4.2 decades off, too high in 8, which misses, and is no better than guessing one value for all (rev-vdW-DF2 was 4.0 decades off, too high in 8, and misses). About half of those references are our estimates from the dose that saturates a face, whereas the calculation is for its best site. The 12 chances that H₂ or CH₄ reacts at a collision with a metal were 1.6 decades off, too high in 12, which passes (rev-vdW-DF2 was 1.0 decades off, too high in 10, and passes). The 43 full layers' densities were 27% off, which misses. On metals the outcome was right for 42 of 43 molecules that react on heating, and 18 of 27 that leave whole, which misses. Another 5 of its slowest cases hadn't ended. No rate was checked for a precursor of Mo, Ru or Hf, on a native oxide, or for any precursor on a layer. The SiO₂ slab isn't in its lowest form. The values here count from the slab as it was prepared, unless they say otherwise.", "definitions": "Energies are electronic ones, in eV, with no zero-point term. A binding energy, a top and a reaction energy count from the surface and the molecule apart, and are negative where they lie lower. A reaction's top is its highest saddle, or what stands in for one, and its products may lie higher still. Its barrier is that top above the whole molecule's bound state, as it's given. No barrier was searched between that state and the gas or a path's start, so the desorption barrier is taken as the binding's size. A reaction's values are those of the site where its path was followed, and its product may lie lower at another. A table of the fastest reaction's rates takes each method's own fastest at each temperature. But on a layer each reaction's way in from the gas was followed too, and gives the top where it's the harder step. A layer's loss counts from the intact layer, with any co-reactant apart. It's that of one of the better-held molecules, so a weaker one may go sooner, and the last ones later. A method that has no value for it is given r²SCAN+rVV10's in the fates. Those and the uptakes are a freshly dosed layer's, before any co-reactant. A star marks what is bound to the surface, and ·H a molecule or ligand that has taken up a hydrogen.", "rates": {"about": "Rates are by transition-state theory, from each named method's energies on r²SCAN+rVV10's structures, with a value for each temperature. The spread is the range of the methods' logarithms. rev-vdW-DF2 and optB88-vdW are close kin, so their agreement shows little. Gases are ideal, with their translation, rigid rotation, symmetry number and spin. Calculated vibrations are r²SCAN+rVV10's harmonic ones, of the whole molecule and of the surface's light atoms that it engages. A small imaginary one counts as real, and any under 50 cm⁻¹ is raised to that. Estimated vibrations come from a rule of ours, which turns a gas's rigid motions into soft vibrations and is fitted to calculated ones, so their prefactors are only typical ones. On 919 calculated states, most of them outside that fit, it misses the free energy's thermal part by 12% on average (about 13-fold in a rate at 280 °C), and by far more with bulky ligands, so it's shifted to match a like calculated state where there is one. For a bulky precursor that is bonded or reacting on an insulator's layer, that shift instead comes from fits of ours to how tightly its structure is held, made on about 4,000 calculated states. With each face left out in turn, they miss those states' thermal part by 5% on average (about threefold in a rate at 250 °C). They're less sure in the most crowded states, and at a top that is no saddle. On a conductor's layer the same fits are used, and are less sure, since they were made on insulators. They're corrected there by half of their mean miss on the clean face, for that precursor or else for others. Every site is taken to cover 0.2 nm², to match the calculated one, to ignore its neighbours and to trap each molecule that strikes it while it's empty. Desorption follows from that by detailed balance. “At once” marks a constant over kT/h, about 10¹³ s⁻¹, where this theory fails and no spread is given. A reaction's rate is how fast an unreacted site is converted for good, if that were its only reaction. A product can fall back until its by-product leaves, or until a further step uses it up, which is assumed to take a second. Only the time that a site spends unreacted is counted, so a rate can exceed that step's. A layer's group that leaves as a molecule counts as lost only once it's in the gas. An H atom that splits off an arriving molecule on a metal is assumed not to return. The rate includes the wait for a molecule, so it can't exceed the collisions, and methods that all reach that limit may still differ on the barrier. Tunnelling, other conformers and a weakly bound molecule's free gliding are left out, so the spread isn't the whole error. These are single steps on an ideal face, and not rates of growth.", "celsius": [150, 250, 350], "pressures_Pa": {"precursor": 10, "inhibitor": 100, "co-reactant": 100}}, "surfaces": {"Mo(110)": {"is": "bare Mo(110)", "work_function_eV": {"r²SCAN+rVV10": 4.74}}, "SiO₂": {"is": "amorphous SiO₂ with 4.1 OH per nm²", "note": "This is one patch of 1.5 nm² of one glass, whose sites differ from each other and from other patches'. It has strained small rings, and hollows about 5 Å deep.", "slab's_band_edges_from_the_vacuum_eV": {"r²SCAN+rVV10": {"highest_filled": -8.15, "lowest_empty": -1.93}, "HSE06-D3(BJ)": {"highest_filled": -9.09, "lowest_empty": -1.75}}}}, "precursor_on_the_clean_surfaces": {"Mo(110)": {"cell": "1.12 nm², 64 atoms before the gas, 3×3 k-points and 540 eV", "doubts": ["Some of these results are doubtful; see the notes after them."], "whole_molecule": {"held_by": "2 bonds between its Si and the face's Mo and 4 bonds between its O and the face's Mo", "shortest_distances_Å": {"its Si to the face's Mo": 2.65, "its O to the face's Mo": 2.17}, "its_most_stretched_bond": "Si–O, by 23%", "bader_charge_of_the_bound_molecule_e": -1.06, "binding_energy_eV": {"r²SCAN+rVV10": -1.94, "rev-vdW-DF2": -1.59, "optB88-vdW": -1.7, "spread": "0.35 eV (18%)"}, "vibrations": "calculated", "desorption": {"log10_prefactor_per_second_at_250_C": 20.5, "log10_rate_constant_per_second": {"r²SCAN+rVV10": [-3.1, 1.4, 4.5], "rev-vdW-DF2": [1.0, 4.8, 7.3], "optB88-vdW": [-0.2, 3.8, 6.4], "spread": [4.1, 3.4, 2.8]}}}, "fastest_reaction_by_r²SCAN+rVV10_at_250_C": {"equation": "Si(OH)(OtBu)₃ → Si(OH)(OtBu)₂* + OtBu*", "doubts": ["Some of these results are doubtful; see the notes after them."], "sort": "scission of its Si–OtBu bond", "lengths_at_its_top_Å": {"Si–O, parting": 2.05}, "bader_charge_of_the_gas's_atoms_at_its_end_e": -1.3, "reaction_energy_eV": {"r²SCAN+rVV10": -3.23, "rev-vdW-DF2": -2.84, "optB88-vdW": -2.96, "spread": "0.39 eV (12%)"}, "vibrations": "calculated and estimated", "log10_prefactor_per_second_at_250_C": 12.6, "notes_on_the_results": {"doubts": ["On its path the molecule comes near its periodic image, so the values include that contact.", "Its reaction energy is that of a lower form of the product, to which no way was calculated."]}}, "other_reactions": [{"equation": "Si(OH)(OtBu)₃ → Si(OtBu)₃* + OH*", "doubts": ["Some of these results are doubtful; see the notes after them."], "r²SCAN+rVV10": {"reaction_energy_eV": -2.72}, "notes_on_the_results": {"doubts": ["On its path the molecule comes near its periodic image, so the values include that contact.", "Its reaction energy is that of a lower form of the product, to which no way was calculated."]}}, {"equation": "Si(OH)(OtBu)₃ → C₁₂H₂₇O₄Si* + H*, by O–H scission", "doubts": ["Some of these results are doubtful; see the notes after them."], "r²SCAN+rVV10": {"reaction_energy_eV": -3.62}, "notes_on_the_results": {"doubts": ["On its path the molecule comes near its periodic image, so the values include that contact.", "Its reaction energy is that of a lower form of the product, to which no way was calculated."]}}], "notes_on_the_results": {"doubts": ["The bound molecule comes within 2.5 Å of its periodic image, so its energy includes that contact.", "The bound molecule has a bond far longer than in the gas (Si–O, by 23%), so it's only loosely called whole."]}}, "SiO₂": {"cell": "1.45 nm², 101 atoms before the gas, 1×1 k-points and 540 eV", "whole_molecule": {"held_by": "2 hydrogen bonds between its O and the face's H", "shortest_distances_Å": {"its O to the face's H": 1.61}, "bader_charge_of_the_bound_molecule_e": 0.08, "binding_energy_eV": {"r²SCAN+rVV10": -1.54, "rev-vdW-DF2": -1.44, "optB88-vdW": -1.87, "HSE06-D3(BJ)": -1.63, "ωB97M-V": -1.57, "spread": "0.43 eV (28%)"}, "vibrations": "calculated", "desorption": {"log10_prefactor_per_second_at_250_C": 19.8, "log10_rate_constant_per_second": {"r²SCAN+rVV10": [2.5, 5.8, 8.0], "rev-vdW-DF2": [3.6, 6.7, 8.8], "optB88-vdW": [-1.4, 2.7, 5.4], "HSE06-D3(BJ)": [1.4, 4.9, 7.3], "ωB97M-V": [2.2, 5.6, 7.8], "spread": [5.0, 4.0, 3.4]}}}, "fastest_reaction_by_r²SCAN+rVV10_at_250_C": {"equation": "Si(OH)(OtBu)₃ → C₁₂H₂₇O₄Si* + H*, by O–H scission, opening one of the face's Si–O bonds", "doubts": ["Some of these results are doubtful; see the notes after them."], "sort": "scission of its O–H bond", "lengths_at_its_top_Å": {"O–H, parting": 1.16, "O–Si, parting": 1.85, "H–O, forming": 1.24, "O–Si, forming": 1.78}, "bader_charge_of_the_gas's_atoms_at_its_end_e": -0.14, "reaction_energy_eV": {"r²SCAN+rVV10": -1.61, "rev-vdW-DF2": -1.4, "optB88-vdW": -1.84, "HSE06-D3(BJ)": -1.61, "ωB97M-V": -1.69, "spread": "0.44 eV (27%)"}, "vibrations": "calculated", "log10_prefactor_per_second_at_250_C": 12.6, "notes_on_the_results": {"doubts": ["By r²SCAN+rVV10 at 250 °C its product mostly falls back, so its rate rests on the assumed further step, and would be higher if that is quicker.", "Its reaction energy is that of a lower form of the product, to which no way was calculated."]}}, "other_reactions": [{"equation": "O–H* + Si(OH)(OtBu)₃ → O–Si(OH)(OtBu)₂* + tBuOH", "r²SCAN+rVV10": {"reaction_energy_with_the_by_product_in_the_gas_eV": -1.13}}, {"equation": "OH* + Si(OH)(OtBu)₃ → C₁₂H₂₇O₄Si* + H₂O", "r²SCAN+rVV10": {"reaction_energy_with_the_by_product_in_the_gas_eV": -0.79, "the_same_with_the_product_settled_to_a_lower_form_which_the_rates_do_not_use_eV": -0.9}}, {"equation": "O–H* + Si(OH)(OtBu)₃ → O–Si(OtBu)₃* + H₂O", "r²SCAN+rVV10": {"reaction_energy_with_the_by_product_in_the_gas_eV": -1.06}}]}}, "inhibitor_on_the_clean_surfaces": {"Mo(110)": {"cell": "1.12 nm², 64 atoms before the gas, 3×3 k-points and 510 eV", "whole_molecule": {"held_by": "1 bond between its N and the face's Mo", "shortest_distances_Å": {"its N to the face's Mo": 2.45}, "its_most_stretched_bond": "Si–N, by 5%", "bader_charge_of_the_bound_molecule_e": -0.12, "binding_energy_eV": {"r²SCAN+rVV10": -1.33, "rev-vdW-DF2": -1.1, "optB88-vdW": -1.15, "spread": "0.23 eV (17%)"}, "vibrations": "calculated", "desorption": {"log10_prefactor_per_second_at_250_C": 18.6, "log10_rate_constant_per_second": {"r²SCAN+rVV10": [3.2, 6.1, 8.1], "rev-vdW-DF2": [5.9, 8.4, 10.0], "optB88-vdW": [5.3, 7.9, 9.6], "spread": [2.7, 2.3, 1.9]}}}, "fastest_reaction_by_r²SCAN+rVV10_at_250_C": {"equation": "SiMe₃(NMe₂) → C₅H₁₄NSi* + H*, by C–H scission", "doubts": ["Some of these results are doubtful; see the notes after them."], "sort": "scission of one of its C–H bonds", "lengths_at_its_top_Å": {"C–H, parting": 1.43}, "bader_charge_of_the_gas's_atoms_at_its_end_e": -1.11, "reaction_energy_eV": {"r²SCAN+rVV10": -2.35, "rev-vdW-DF2": -2.03, "optB88-vdW": -1.97, "spread": "0.38 eV (16%)"}, "vibrations": "calculated", "log10_prefactor_per_second_at_250_C": 12.0, "notes_on_the_results": {"doubts": ["Its reaction energy is that of a lower form of the product, to which no way was calculated."]}}, "other_reactions": [{"equation": "SiMe₃(NMe₂) → SiC₄H₁₂N* + CH₃*", "doubts": ["Some of these results are doubtful; see the notes after them."], "r²SCAN+rVV10": {"reaction_energy_eV": -2.36}, "notes_on_the_results": {"doubts": ["Its reaction energy is that of a lower form of the product, to which no way was calculated."]}}, {"equation": "SiMe₃(NMe₂) → SiMe₃* + NMe₂*", "doubts": ["Some of these results are doubtful; see the notes after them."], "r²SCAN+rVV10": {"reaction_energy_eV": -2.42}, "notes_on_the_results": {"doubts": ["No path was found.", "On its path the molecule comes near its periodic image, so the values include that contact."]}}]}, "SiO₂": {"cell": "1.45 nm², 101 atoms before the gas, 1×1 k-points and 540 eV", "whole_molecule": {"held_by": "1 hydrogen bond between its N and the face's H", "shortest_distances_Å": {"its N to the face's H": 1.61}, "its_most_stretched_bond": "Si–N, by 3%", "bader_charge_of_the_bound_molecule_e": 0.12, "binding_energy_eV": {"r²SCAN+rVV10": -1.08, "rev-vdW-DF2": -1.06, "optB88-vdW": -1.3, "HSE06-D3(BJ)": -1.18, "ωB97M-V": -1.06, "spread": "0.24 eV (22%)"}, "vibrations": "calculated", "desorption": {"log10_prefactor_per_second_at_250_C": 18.4, "log10_rate_constant_per_second": {"r²SCAN+rVV10": [6.5, 8.8, 10.3], "rev-vdW-DF2": [6.8, 9.0, 10.5], "optB88-vdW": [4.0, 6.7, 8.6], "HSE06-D3(BJ)": [5.4, 7.9, 9.6], "ωB97M-V": [6.9, 9.1, 10.6], "spread": [2.9, 2.4, 2.0]}}}, "fastest_reaction_by_r²SCAN+rVV10_at_250_C": {"equation": "O–H* + SiMe₃(NMe₂) → O–SiMe₃* + HNMe₂", "doubts": ["Some of these results are doubtful; see the notes after them."], "sort": "exchange of its NMe₂ with the face's O–H", "lengths_at_its_top_Å": {"O–H, parting": 2.16, "H–N, forming": 1.02, "Si–O, forming": 1.93}, "reaction_energy_with_the_by_product_in_the_gas_eV": {"r²SCAN+rVV10": -0.99, "rev-vdW-DF2": -0.92, "optB88-vdW": -1.02, "HSE06-D3(BJ)": -1.01, "ωB97M-V": -1.0, "spread": "0.10 eV (10%)"}, "desorption_barrier_of_the_by_product_eV": {"r²SCAN+rVV10": 0.51, "rev-vdW-DF2": 0.47, "optB88-vdW": 0.66, "HSE06-D3(BJ)": 0.54, "ωB97M-V": 0.54, "spread": "0.19 eV (37%)"}, "vibrations": "calculated", "log10_prefactor_per_second_at_250_C": 12.1, "notes_on_the_results": {"doubts": ["An approximate top stands in for its transition state, so its rate is rough.", "Its top is a saddle that a separate search of ours found, and wasn't converged again here."]}}}}, "inhibitor_layers": {"Mo(110)": {"form": "a layer of SiC₅H₁₄N from SiMe₃(NMe₂), held by C–Mo and N–Mo bonds (SiMe₃(NMe₂) → SiC₅H₁₄N* + ½ H₂)", "molecules_in_the_cell": 3, "molecules_per_nm2": 2.0, "height_Å": 5.5, "bonds_to_the_face": {"C–Mo": {"for_each_molecule": 2.3, "mean_Å": 2.36}, "N–Mo": {"for_each_molecule": 1.0, "mean_Å": 2.44}}, "share_of_the_face_hidden_from_above": 0.82, "widest_opening_from_above_Å": 1.9, "widest_opening_with_one_missing_Å": 7.2, "energy_of_adding_the_first_eV": {"r²SCAN+rVV10": -1.64, "rev-vdW-DF2": -1.46, "optB88-vdW": -1.42, "spread": "0.22 eV (13%)"}, "loss_by_heat": {"equation": "C₅H₁₄NSi* → CH₂* + C₄H₁₂NSi*", "doubts": ["Only the scission of one of each molecule's Si–C bonds was searched. Its other bonds may part far sooner.", "Some of these results are doubtful; see the notes after them."], "reaction_energy_eV": {"r²SCAN+rVV10": -0.34, "rev-vdW-DF2": -0.27, "optB88-vdW": -0.13, "spread": "0.21 eV (62%)"}, "vibrations": "calculated and estimated", "log10_rate_of_crossing_its_top_per_molecule_per_second": {"r²SCAN+rVV10": [9.5, 10.1, 10.5], "rev-vdW-DF2": [9.8, 10.3, 10.7], "optB88-vdW": [8.6, 9.4, 9.9], "spread": [1.2, 0.9, 0.8]}, "notes_on_the_results": {"doubts": ["By r²SCAN+rVV10 at 250 °C its product mostly falls back, so its rate of crossing is an upper limit on its decomposing by this path.", "In C₅H₁₄NSi* → CH₂* + C₄H₁₂NSi* nothing was followed to the gas. Its products lie where the path ended, which may be far above their lowest places. So the molecule may decompose nearly as fast as it crosses that top."]}}, "loss_by_H₂O": {"equation": "C₅H₁₄NSi* + H₂O → SiMe₃(NMe₂) + OH*", "doubts": ["Some of these results are doubtful; see the notes after them."], "reaction_energy_with_the_by_product_in_the_gas_eV": {"r²SCAN+rVV10": 0.45, "rev-vdW-DF2": 0.39, "optB88-vdW": 0.39, "spread": "0.06 eV (13%)"}, "the_same_with_the_product_settled_to_a_lower_form_which_the_rates_do_not_use_eV": {"r²SCAN+rVV10": -0.12, "rev-vdW-DF2": -0.11, "optB88-vdW": -0.07, "spread": "0.05 eV (42%)"}, "vibrations": "calculated", "log10_rate_per_molecule_per_second": {"r²SCAN+rVV10": [1.1, 1.3, 1.6], "rev-vdW-DF2": [0.4, 0.8, 1.1], "optB88-vdW": [1.3, 1.5, 1.7], "spread": [0.9, 0.7, 0.6]}, "notes_on_the_results": {"doubts": ["This is of H₂O's binding. The face has rearranged under the bound molecule, in that 1 of its Mo–H and 1 of its Mo–C bonds parted. The binding includes that, and no barrier to it was searched for.", "The layer is crowded, in that its weakest molecule gains 0.4 eV less than a lone one in r²SCAN+rVV10. Any one molecule's loss can relieve that, so a fast loss may only thin the layer."]}}}, "SiO₂": {"form": "a layer of SiC₃H₉ from SiMe₃(NMe₂), held by Si–O bonds, in place of some of the face's H (SiMe₃(NMe₂) + H* → SiC₃H₉* + C₂H₇N)", "molecules_in_the_cell": 4, "molecules_per_nm2": 2.8, "height_Å": 3.1, "bonds_to_the_face": {"Si–O": {"for_each_molecule": 1.0, "mean_Å": 1.67}}, "share_of_the_face_hidden_from_above": 0.79, "widest_opening_from_above_Å": 3.2, "widest_opening_with_one_missing_Å": 5.1, "face's_protons_left_in_the_cell": {"O–H": 2}, "energy_of_adding_the_first_eV": {"r²SCAN+rVV10": -1.06, "rev-vdW-DF2": -0.97, "optB88-vdW": -1.11, "HSE06-D3(BJ)": -1.12, "ωB97M-V": -1.06, "spread": "0.15 eV (14%)"}, "loss_by_heat": {"equation": "C₃H₉OSi* + H* → C₃H₁₀OSi", "doubts": ["Some of these results are doubtful; see the notes after them."], "reaction_energy_with_the_by_product_in_the_gas_eV": {"r²SCAN+rVV10": 2.16, "rev-vdW-DF2": 1.95, "optB88-vdW": 2.21, "HSE06-D3(BJ)": 2.31, "ωB97M-V": 2.17, "spread": "0.36 eV (17%)"}, "vibrations": "calculated and estimated", "log10_rate_per_molecule_per_second": {"r²SCAN+rVV10": [-5.6, -1.4, 1.1], "rev-vdW-DF2": [-3.7, -0.4, 1.9], "optB88-vdW": [-6.0, -1.5, 1.2], "HSE06-D3(BJ)": [-7.2, -2.5, 0.2], "ωB97M-V": [-5.7, -1.7, 0.8], "spread": [3.5, 2.1, 1.7]}, "notes_on_the_results": {"doubts": ["Its top has no imaginary vibration among the atoms that were moved, so it's very flat, or needs more of the face to move.", "A path with a saddle 0.28 eV lower was passed over, for its poorer product or its other stages.", "The step C₃H₉OSi* + H* → C₃H₁₀OSi uses up a cell's 2 remaining acidic H, so by itself it can take at most 2 of its 4 molecules, and only thins the layer.", "The layer is crowded, in that its weakest molecule gains 0.4 eV less than a lone one in r²SCAN+rVV10. Any one molecule's loss can relieve that, so a fast loss may only thin the layer."]}}, "loss_by_H₂O": {"equation": "C₃H₉Si* + H₂O → C₃H₁₀OSi + H*", "doubts": ["Some of these results are doubtful; see the notes after them."], "reaction_energy_with_the_by_product_in_the_gas_eV": {"rev-vdW-DF2": 0.29, "optB88-vdW": 0.51, "HSE06-D3(BJ)": 0.46, "ωB97M-V": 0.45}, "vibrations": "calculated", "log10_rate_per_molecule_per_second": {"rev-vdW-DF2": [-12.5, -9.8], "HSE06-D3(BJ)": [-14.0, -11.0, -9.0], "ωB97M-V": [-13.4, -10.5, -8.6]}, "notes_on_the_results": {"doubts": ["The layer is crowded, in that its weakest molecule gains 0.4 eV less than a lone one in r²SCAN+rVV10. Any one molecule's loss can relieve that, so a fast loss may only thin the layer."]}}}}, "precursor_on_a_full_layer": {"Mo(110)": {"note": "These take the layer as given, though r²SCAN+rVV10 doesn't show it to stay at 150 or 250 or 350 °C.", "cell": "1.54 nm², with 151 atoms in the slab and its layer, 2×2 k-points and a cutoff of 540 eV", "not_searched": ["The clean face's reaction Si(OH)(OtBu)₃ → C₁₂H₂₇O₄Si* + H*, by O–H scission wasn't searched here."], "whole_molecule": {"held_by": "no bond or hydrogen bond, going by distances", "shortest_distances_Å": {"its H to an inhibitor's C": 2.34}, "height_of_its_Si_above_the_undisturbed_layer's_highest_heavy_atom_Å": 1.7, "bader_charge_of_the_bound_molecule_e": -0.02, "binding_energy_eV": {"r²SCAN+rVV10": -0.75, "rev-vdW-DF2": -0.65, "optB88-vdW": -0.99, "spread": "0.34 eV (45%)"}, "vibrations": "estimated", "desorption": {"log10_rate_constant_per_second": {"r²SCAN+rVV10": [12.0, "at once", "at once"], "rev-vdW-DF2": ["at once", "at once", "at once"], "optB88-vdW": [9.2, 11.3, 12.6]}}}, "fastest_reaction_by_r²SCAN+rVV10_at_250_C": {"doubts": ["Some of these results are doubtful; see the notes after them."], "sort": "scission of its Si–OH bond", "lengths_at_its_top_Å": {"Si–O, parting": 2.91}, "reaction_energy_eV": {"r²SCAN+rVV10": -1.32, "rev-vdW-DF2": -1.25, "optB88-vdW": -1.63, "spread": "0.38 eV (29%)"}, "vibrations": "estimated", "log10_prefactor_per_second_at_250_C": 12.4, "notes_on_the_results": {"doubts": ["A constrained structure stands in for its transition state, so its rate is rough.", "Its top is a structure with its reacting bonds held near the proposed lengths, since DFT's own scan from there met no smooth crest (a tenth of such scans rose by over 0.2 eV and then fell).", "Its product is a neutral SiC₁₂H₂₈O₃ with no bond to the face or the layer, which could desorb. That wasn't calculated, so its rate isn't that of anything's staying, and leaves out any escape before that product falls back.", "The search moved inhibitors by up to 2.0 Å across the face, and the energies include that. No barrier to those moves was calculated, so the layer may block more than this shows.", "Other bonds changed too, or an inhibitor was pushed up, and the energies include that."]}}, "other_reactions": [{"doubts": ["Its top is a structure with a sum of its reacting bonds' lengths held where, in DFT's own scan along that, the force on its spring changed sign.", "Its way in between the inhibitors wasn't followed all the way from the gas, and may have a higher point.", "Some of these results are doubtful; see the notes after them."], "r²SCAN+rVV10": {"reaction_energy_eV": 2.09}, "notes_on_the_results": {"doubts": ["Its top is a constrained structure, and no saddle.", "At 250 °C its product mostly falls back.", "Its product is a neutral SiC₈H₁₈O₃ with no bond to the face or the layer, which could desorb. That wasn't calculated, so its rate isn't that of anything's staying, and leaves out any escape before that product falls back.", "The search moved inhibitors by up to 3.0 Å across the face, and the energies include that. No barrier to those moves was calculated, so the layer may block more than this shows.", "Other bonds changed too, or an inhibitor was pushed up, and the energies include that."]}}]}, "SiO₂": {"note": "These take the layer as given, though r²SCAN+rVV10 doesn't show it to stay at 350 °C.", "cell": "1.45 nm², with 149 atoms in the slab and its layer, 1×1 k-points and a cutoff of 540 eV", "not_searched": ["The clean face's reaction O–H* + Si(OH)(OtBu)₃ → O–Si(OtBu)₃* + H₂O wasn't searched here.", "The clean face's reaction O–H* + Si(OH)(OtBu)₃ → O–Si(OH)(OtBu)₂* + tBuOH wasn't searched here."], "whole_molecule": {"held_by": "no bond or hydrogen bond, going by distances", "shortest_distances_Å": {"its H to an inhibitor's C": 2.5}, "height_of_its_Si_above_the_undisturbed_layer's_highest_heavy_atom_Å": 2.0, "bader_charge_of_the_bound_molecule_e": -0.01, "binding_energy_eV": {"r²SCAN+rVV10": -0.74, "rev-vdW-DF2": -0.68, "optB88-vdW": -1.04, "HSE06-D3(BJ)": -0.8, "ωB97M-V": -0.83, "spread": "0.36 eV (49%)"}, "vibrations": "estimated", "desorption": {"log10_rate_constant_per_second": {"r²SCAN+rVV10": [12.2, "at once", "at once"], "rev-vdW-DF2": [12.9, "at once", "at once"], "optB88-vdW": [8.5, 10.7, 12.1], "HSE06-D3(BJ)": [11.4, 13.0, "at once"], "ωB97M-V": [11.1, 12.7, "at once"], "spread": [4.4, null, null]}}}, "fastest_reaction_by_r²SCAN+rVV10_at_250_C": {"equation": "OH* + Si(OH)(OtBu)₃ → C₁₂H₂₇O₄Si* + H₂O", "sort": "condensation of its O–H with the face's O–H group", "lengths_at_its_top_Å": {"O–H, parting": 1.47, "Si–O, parting": 1.78, "H–O, forming": 1.04, "Si–O, forming": 2.02}, "reaction_energy_with_the_by_product_in_the_gas_eV": {"r²SCAN+rVV10": 1.9, "rev-vdW-DF2": 2.2, "optB88-vdW": 1.62, "HSE06-D3(BJ)": 1.92, "ωB97M-V": 1.45, "spread": "0.75 eV (39%)"}, "vibrations": "estimated", "log10_prefactor_per_second_at_250_C": 10.7, "notes_on_the_results": {"doubts": ["In the learned potential its products didn't keep the equation's bonds while they lay together on the surface, so only their energy apart is given."]}}, "other_reactions": [{"equation": "Si(OH)(OtBu)₃ → C₁₂H₂₇O₄Si* + H*, by O–H scission, and then H₂O leaves to the gas", "doubts": ["Its way in between the inhibitors wasn't followed all the way from the gas, and may have a higher point.", "Some of these results are doubtful; see the notes after them."], "r²SCAN+rVV10": {"reaction_energy_with_the_by_product_in_the_gas_eV": 2.13}, "notes_on_the_results": {"doubts": ["Its saddle wasn't followed down to the reactants and the products."]}}]}}, "precursor_on_a_layer_with_one_molecule_missing": {"Mo(110)": {"note": "These take the layer as given, though r²SCAN+rVV10 doesn't show it to stay at 150 or 250 or 350 °C.", "cell": "1.54 nm², with 130 atoms in the slab and its layer, 2×2 k-points and a cutoff of 540 eV", "not_searched": ["No further reaction was searched, since in the learned potential the precursor reacts freely with the face itself."], "whole_molecule": {"held_by": "bonding of its O to the face's Mo", "shortest_distances_Å": {"its O to the face's Mo": 2.39}, "height_of_its_Si_above_the_undisturbed_layer's_highest_heavy_atom_Å": -0.8, "bader_charge_of_the_bound_molecule_e": -0.14, "binding_energy_eV": {"r²SCAN+rVV10": -1.27, "rev-vdW-DF2": -1.02, "optB88-vdW": -1.44, "spread": "0.42 eV (33%)"}, "vibrations": "estimated", "desorption": {"log10_prefactor_per_second_at_250_C": 20.3, "log10_rate_constant_per_second": {"r²SCAN+rVV10": [5.6, 8.4, 10.3], "rev-vdW-DF2": [8.5, 10.8, 12.3], "optB88-vdW": [3.5, 6.8, 8.9], "spread": [5.0, 4.0, 3.4]}}}}, "SiO₂": {"note": "These take the layer as given, though r²SCAN+rVV10 doesn't show it to stay at 350 °C.", "cell": "1.45 nm², with 137 atoms in the slab and its layer, 1×1 k-points and a cutoff of 540 eV", "not_searched": ["The clean face's reaction O–H* + Si(OH)(OtBu)₃ → O–Si(OtBu)₃* + H₂O wasn't searched here.", "The clean face's reaction O–H* + Si(OH)(OtBu)₃ → O–Si(OH)(OtBu)₂* + tBuOH wasn't searched here."], "whole_molecule": {"held_by": "hydrogen bonding of its H to the face's O", "shortest_distances_Å": {"its H to the face's O": 1.84}, "height_of_its_Si_above_the_undisturbed_layer's_highest_heavy_atom_Å": 1.2, "bader_charge_of_the_bound_molecule_e": -0.01, "binding_energy_eV": {"r²SCAN+rVV10": -0.93, "rev-vdW-DF2": -0.87, "optB88-vdW": -1.3, "HSE06-D3(BJ)": -1.0, "ωB97M-V": -1.03, "spread": "0.43 eV (46%)"}, "vibrations": "estimated", "desorption": {"log10_prefactor_per_second_at_250_C": 19.7, "log10_rate_constant_per_second": {"r²SCAN+rVV10": [9.9, 11.8, 13.0], "rev-vdW-DF2": [10.7, 12.4, "at once"], "optB88-vdW": [5.5, 8.3, 10.1], "HSE06-D3(BJ)": [9.0, 11.1, 12.4], "ωB97M-V": [8.7, 10.8, 12.2], "spread": [5.2, 4.1, null]}}}, "fastest_reaction_by_r²SCAN+rVV10_at_250_C": {"equation": "OH* + Si(OH)(OtBu)₃ → C₁₂H₂₇O₄Si* + H₂O", "sort": "condensation of its O–H with the face's O–H group", "lengths_at_its_top_Å": {"O–H, parting": 1.29, "Si–O, parting": 1.8, "H–O, forming": 1.14, "Si–O, forming": 1.9}, "reaction_energy_with_the_by_product_in_the_gas_eV": {"r²SCAN+rVV10": 0.35, "rev-vdW-DF2": 0.49, "optB88-vdW": 0.0, "HSE06-D3(BJ)": 0.27, "ωB97M-V": 0.09, "spread": "0.49 eV (140%)"}, "desorption_barrier_of_the_by_product_eV": {"r²SCAN+rVV10": 0.37, "rev-vdW-DF2": 0.24, "optB88-vdW": 0.34, "HSE06-D3(BJ)": 0.19, "ωB97M-V": 0.36, "spread": "0.18 eV (49%)"}, "vibrations": "calculated and estimated", "log10_prefactor_per_second_at_250_C": 12.4}, "other_reactions": [{"equation": "Si(OH)(OtBu)₃ → C₁₂H₂₇O₄Si* + H*, by O–H scission", "r²SCAN+rVV10": {"reaction_energy_eV": -1.0}}, {"equation": "O–[C₃H₉Si]* + Si(OH)(OtBu)₃ → O–Si(OtBu)₃* + [C₃H₉Si]OH, where the inhibitor's group is in square brackets", "doubts": ["Its way in between the inhibitors wasn't followed all the way from the gas, and may have a higher point."], "r²SCAN+rVV10": {"reaction_energy_with_the_by_product_in_the_gas_eV": 0.36}}]}}, "comparison": {"about": "These are calculated steps on ideal slabs, and no forecast of whether or where a film grows, even where the methods agree. A rule that we built on such steps called 22 of 50 published cases of selective deposition rightly (44%), where always saying “no selectivity” gets 25. What follows comes from the same states as the rates above. The precursor's uptake is how often an empty site gains it for at least a second. Where the bound molecule stays that long, every collision is assumed to count, less any that a calculated saddle before that state turns back. Otherwise it's the collisions times the chance of its likeliest reaction that leaves its central atom there. It has a range where a product can fall back or carry that atom off, or where the whole molecule, if it ignored its neighbours, would fill most sites but leaves within a second, as the further step that uses that state up takes a second or no time. Where r²SCAN+rVV10 has a by-product leave within that second, its calculated exit is the further step, and gives no range. By our own criterion the inhibitor stays where a lone molecule takes the layer's form within 100 s at 100 Pa, and then can't return to the gas within a second. A form that loses an H to a metal, or an acidic one to a bare metallic nitride's N or a metal's adsorbed O (whose hop to the metal is assumed), stays instead unless it's over 0.2 eV uphill in free energy, with that H adsorbed or gone as H₂ at 0.1 Pa, and always where we lack the H's energy. The layer is then taken to be complete, unless heat removes one of its molecules, or takes one over the top of a scission on a metal (other than a β hydrogen's), within a second, which may only thin it, and the precursor then has no rate. Nor has it where a form that wouldn't last crosses such a top, or loses one of two fragments other than H, sooner than it returns to the gas. Otherwise, where no form stays the surface is taken to be clean, though a few molecules may still break there, and where only another form does, whose layer wasn't calculated, the precursor has no rate. A layer is full by our own cut-off on what a further molecule gains, and a missing molecule's site is as it was before the inhibitor came. Further bonds, cross-links and reactions of a molecule's leftover ligands are left out, and only a few sorts of loss were searched. A form that has given off a by-product is assumed not to return, though on a hydroxylated oxide it might, by taking a neighbouring OH's proton.", "the_inhibitor's_fate": {"Mo(110)": {"note": "These leave out a possible way of decomposing, which wasn't searched.", "r²SCAN+rVV10": ["thins or decomposes", "thins or decomposes", "thins or decomposes"], "rev-vdW-DF2": ["thins or decomposes", "thins or decomposes", "thins or decomposes"], "optB88-vdW": ["thins or decomposes", "thins or decomposes", "thins or decomposes"]}, "SiO₂": {"r²SCAN+rVV10": ["stays", "stays", "is thinned by heat"], "rev-vdW-DF2": ["stays", "stays", "is thinned by heat"], "optB88-vdW": ["stays", "stays", "is thinned by heat"], "HSE06-D3(BJ)": ["stays", "stays", "is thinned by heat"], "ωB97M-V": ["stays", "stays", "is thinned by heat"]}}, "log10_of_the_precursor's_uptake_on_Mo(110)_over_that_on_SiO₂": {"without the inhibitor": {"r²SCAN+rVV10": ["0.0 to 4.1", "4.7 to 6.1", "5.1 to 6.9"], "rev-vdW-DF2": ["0.0 to 5.4", "5.5 to 7.8", "5.8 to 7.7"], "optB88-vdW": [0.0, "0.0 to 3.9", "2.9 to 4.6"], "spread": [5.4, 5.5, 3.1]}}, "at_250_C": {"the inhibitor": "By r²SCAN+rVV10, on Mo(110) the inhibitor thins or decomposes, and on SiO₂ it stays. On Mo(110) heat breaks up a better-held molecule of the layer in very roughly 10^-10 s (C₅H₁₄NSi* → CH₂* + C₄H₁₂NSi*, -0.3 eV), though its fragments may rejoin. What that leaves can differ from the calculated gap. On Mo(110) H₂O removes a better-held molecule of the layer in about 10^-1 s (C₅H₁₄NSi* + H₂O → SiMe₃(NMe₂) + OH*, +0.4 eV), which may only thin it, as it's crowded. What that leaves can differ from the calculated gap. On SiO₂ the inhibitor's own barrier is rough, as its top is no saddle. On SiO₂ heat removes a better-held molecule of the layer in very roughly 10^1 s (C₃H₉OSi* + H* → C₃H₁₀OSi, +2.2 eV), but that uses up the acidic H, and so only thins it. What that leaves can differ from the calculated gap. On SiO₂ one more molecule would still lower the free energy, by about 0.5 eV. On SiO₂ our full layer is denser than most measured trimethylsilyl layers on silica, so a real one may block far less. The film's own surface is like SiO₂, so in this model further doses of the inhibitor would fare on the film as they do there.", "without the inhibitor": "By r²SCAN+rVV10, on Mo(110) the precursor is taken up by reacting (Si(OH)(OtBu)₃ → Si(OH)(OtBu)₂* + OtBu*), at about 10^4 s⁻¹. On SiO₂ the precursor is taken up by reacting (Si(OH)(OtBu)₃ → C₁₂H₂₇O₄Si* + H*, by O–H scission, opening one of the face's Si–O bonds), at about 10^-2 s⁻¹, or at about 10^-1 s⁻¹ if that product, which can fall back, is used up at once. Its calculated uptake is at least tenfold faster on Mo(110) by r²SCAN+rVV10 and rev-vdW-DF2, but left undecided between the two by optB88-vdW. It's over 1 s⁻¹ on both by optB88-vdW."}}, "run_times": {"about": "Measured hours of all the calculations that this pair draws on, most of which other records share. A card is a GPU.", "programs": ["dft", "dft", "PET-MAD-S 1.6.0", "simple-dftd3 1.7"], "r²SCAN+rVV10": {"core_hours": 2518.05}, "rev-vdW-DF2": {"core_hours": 230.73}, "optB88-vdW": {"core_hours": 212.02}, "HSE06-D3(BJ)": {"core_hours": 60.12, "card_hours": 0.13}, "ωB97M-V": {"core_hours": 167.05, "card_hours": 0.24}, "searches, and other runs": {"core_hours": 832.1, "card_hours": 0.34}}}